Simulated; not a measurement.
{"formula": "CoMn2Fe3(PO4)6", "space_group": "P1", "property": "electric field gradients and quadrupole couplings", "method": {"name": "r²SCAN+U (U = 2.3 eV on Co, 1.7 eV on Mn and 2.5 eV on Fe)", "program": "dft", "known_error": "In our tests on 74 crystals, none a known magnet or with a U, 83 quadrupole couplings lay typically 10% from the measured ones, but small ones can be far off, and in four salts with nearly degenerate d orbitals Fe's Mössbauer splittings were mostly 1.6 to 3 times too large."}, "notes": ["The gradients are for atoms at rest. Vzz is the tensor's principal value of largest size. A coupling is the size of eQVzz/h, for the isotope's tabulated quadrupole moment Q (Stone, IAEA, INDC(NDS)-0833, 2021). A site's number counts its element's sites in the structure's order.", "The gradients are those of the magnetic state, whose order, uneven filling of the orbitals or slight distortion can give a site a gradient or an asymmetry that the structure's symmetry forbids. Where it makes a site's atoms differ, the largest is given. An NQR line leaves out the hyperfine field of that order, which would split it.", "The remaining notes are on the crystal's structure and ground state.", "In our tests on oxides, the gap in r²SCAN with a U missed measured ones by 0.5 eV on average, and was about as often too wide as too narrow.", "r²SCAN+U can choose the wrong magnetic order, or give one to a crystal that really has none.", "With a U, an order of the d orbitals can distort a crystal far more than it really does."], "caution": "Some of these results are doubtful; see the notes after them.", "values": {"sites": {"Co": {"Vzz_1e21_V_per_m2": 15.5, "asymmetry": 0.72, "Vzz_axis": "at 22° to its shortest bond (to O)", "isotope": "59Co", "quadrupole_coupling_size_MHz": 158, "highest_NQR_line_MHz": 31.9}, "Mn1": {"Vzz_1e21_V_per_m2": 3.63, "asymmetry": 0.91, "isotope": "55Mn", "quadrupole_coupling_size_MHz": 29.0, "highest_NQR_line_MHz": 7.78}, "Mn2": {"Vzz_1e21_V_per_m2": 3.35, "asymmetry": 0.9, "isotope": "55Mn", "quadrupole_coupling_size_MHz": 26.7, "highest_NQR_line_MHz": 7.19}, "Fe1": {"Vzz_1e21_V_per_m2": 4.97, "asymmetry": 0.83}, "Fe2": {"Vzz_1e21_V_per_m2": 4.68, "asymmetry": 0.88}, "Fe3": {"Vzz_1e21_V_per_m2": 4.3, "asymmetry": 0.57}, "P1": {"Vzz_1e21_V_per_m2": 2.33, "asymmetry": 0.56}, "P2": {"Vzz_1e21_V_per_m2": -2.31, "asymmetry": 0.82}, "P3": {"Vzz_1e21_V_per_m2": 2.69, "asymmetry": 0.71}, "P4": {"Vzz_1e21_V_per_m2": 1.79, "asymmetry": 0.6}, "P5": {"Vzz_1e21_V_per_m2": 2.02, "asymmetry": 0.7}, "P6": {"Vzz_1e21_V_per_m2": 2.41, "asymmetry": 0.58}, "O1": {"Vzz_1e21_V_per_m2": 9.6, "asymmetry": 0.68, "isotope": "17O", "quadrupole_coupling_size_MHz": 5.94, "highest_NQR_line_MHz": 1.66}, "O2": {"Vzz_1e21_V_per_m2": 9.81, "asymmetry": 0.29, "isotope": "17O", "quadrupole_coupling_size_MHz": 6.07, "highest_NQR_line_MHz": 1.79}, "O3": {"Vzz_1e21_V_per_m2": 10.7, "asymmetry": 0.12, "isotope": "17O", "quadrupole_coupling_size_MHz": 6.6, "highest_NQR_line_MHz": 1.97}, "O4": {"Vzz_1e21_V_per_m2": 9.74, "asymmetry": 0.3, "isotope": "17O", "quadrupole_coupling_size_MHz": 6.03, "highest_NQR_line_MHz": 1.78}, "O5": {"Vzz_1e21_V_per_m2": 10.1, "asymmetry": 0.17, "isotope": "17O", "quadrupole_coupling_size_MHz": 6.25, "highest_NQR_line_MHz": 1.86}, "O6": {"Vzz_1e21_V_per_m2": 10.4, "asymmetry": 0.12, "isotope": "17O", "quadrupole_coupling_size_MHz": 6.44, "highest_NQR_line_MHz": 1.93}, "O7": {"Vzz_1e21_V_per_m2": 10.2, "asymmetry": 0.16, "isotope": "17O", "quadrupole_coupling_size_MHz": 6.31, "highest_NQR_line_MHz": 1.88}, "O8": {"Vzz_1e21_V_per_m2": 9.86, "asymmetry": 0.16, "isotope": "17O", "quadrupole_coupling_size_MHz": 6.1, "highest_NQR_line_MHz": 1.82}, "O9": {"Vzz_1e21_V_per_m2": 9.85, "asymmetry": 0.3, "isotope": "17O", "quadrupole_coupling_size_MHz": 6.1, "highest_NQR_line_MHz": 1.8}, "O10": {"Vzz_1e21_V_per_m2": 9.6, "asymmetry": 0.69, "isotope": "17O", "quadrupole_coupling_size_MHz": 5.94, "highest_NQR_line_MHz": 1.66}, "O11": {"Vzz_1e21_V_per_m2": 10.4, "asymmetry": 0.91, "isotope": "17O", "quadrupole_coupling_size_MHz": 6.44, "highest_NQR_line_MHz": 1.73}, "O12": {"Vzz_1e21_V_per_m2": 10.4, "asymmetry": 0.12, "isotope": "17O", "quadrupole_coupling_size_MHz": 6.42, "highest_NQR_line_MHz": 1.92}, "O13": {"Vzz_1e21_V_per_m2": 10.3, "asymmetry": 0.16, "isotope": "17O", "quadrupole_coupling_size_MHz": 6.34, "highest_NQR_line_MHz": 1.89}, "O14": {"Vzz_1e21_V_per_m2": 9.68, "asymmetry": 0.68, "isotope": "17O", "quadrupole_coupling_size_MHz": 5.99, "highest_NQR_line_MHz": 1.67}, "O15": {"Vzz_1e21_V_per_m2": 10.5, "asymmetry": 0.84, "isotope": "17O", "quadrupole_coupling_size_MHz": 6.53, "highest_NQR_line_MHz": 1.77}, "O16": {"Vzz_1e21_V_per_m2": 10.5, "asymmetry": 0.83, "isotope": "17O", "quadrupole_coupling_size_MHz": 6.51, "highest_NQR_line_MHz": 1.77}, "O17": {"Vzz_1e21_V_per_m2": -10.2, "asymmetry": 1.0, "isotope": "17O", "quadrupole_coupling_size_MHz": 6.31, "highest_NQR_line_MHz": 1.67}, "O18": {"Vzz_1e21_V_per_m2": 10.2, "asymmetry": 0.95, "isotope": "17O", "quadrupole_coupling_size_MHz": 6.34, "highest_NQR_line_MHz": 1.69}, "O19": {"Vzz_1e21_V_per_m2": 10.6, "asymmetry": 0.85, "isotope": "17O", "quadrupole_coupling_size_MHz": 6.54, "highest_NQR_line_MHz": 1.77}, "O20": {"Vzz_1e21_V_per_m2": 10.5, "asymmetry": 0.86, "isotope": "17O", "quadrupole_coupling_size_MHz": 6.5, "highest_NQR_line_MHz": 1.76}, "O21": {"Vzz_1e21_V_per_m2": 9.43, "asymmetry": 0.79, "isotope": "17O", "quadrupole_coupling_size_MHz": 5.84, "highest_NQR_line_MHz": 1.6}, "O22": {"Vzz_1e21_V_per_m2": 10.4, "asymmetry": 0.01, "isotope": "17O", "quadrupole_coupling_size_MHz": 6.43, "highest_NQR_line_MHz": 1.93}, "O23": {"Vzz_1e21_V_per_m2": 10.5, "asymmetry": 0.08, "isotope": "17O", "quadrupole_coupling_size_MHz": 6.51, "highest_NQR_line_MHz": 1.95}, "O24": {"Vzz_1e21_V_per_m2": 10.2, "asymmetry": 0.97, "isotope": "17O", "quadrupole_coupling_size_MHz": 6.34, "highest_NQR_line_MHz": 1.69}}}, "structure": {"cell": {"a": 8.203, "b": 8.235, "c": 8.558, "alpha": 93.29, "beta": 117.72, "gamma": 117.09}, "sites": [["Co", "1a", 0, 0, 0], ["Mn", "1a", 0.6972, 0.6376, 0.3393], ["Mn", "1a", 0.7005, 0.1385, 0.8406], ["Fe", "1a", 0.399, 0.2781, 0.6806], ["Fe", "1a", 0.4002, 0.7805, 0.181], ["Fe", "1a", 0.9968, 0.497, 0.5004], ["P", "1a", 0.1747, 0.3849, 0.8757], ["P", "1a", 0.2201, 0.8945, 0.8044], ["P", "1a", 0.4878, 0.1981, 0.375], ["P", "1a", 0.4951, 0.6854, 0.5906], ["P", "1a", 0.9034, 0.5933, 0.0907], ["P", "1a", 0.9109, 0.0777, 0.3054], ["O", "1a", 0.0294, 0.7432, 0.6083], ["O", "1a", 0.0537, 0.4568, 0.7346], ["O", "1a", 0.1211, 0.9768, 0.8706], ["O", "1a", 0.1235, 0.0973, 0.4462], ["O", "1a", 0.1297, 0.6335, 0.1638], ["O", "1a", 0.2661, 0.2996, 0.8046], ["O", "1a", 0.2694, 0.6451, 0.5209], ["O", "1a", 0.2758, 0.1803, 0.2355], ["O", "1a", 0.3373, 0.8211, 0.9455], ["O", "1a", 0.3682, 0.5375, 0.0709], ["O", "1a", 0.4026, 0.0521, 0.7825], ["O", "1a", 0.5032, 0.0362, 0.3053], ["O", "1a", 0.5239, 0.5301, 0.6608], ["O", "1a", 0.5352, 0.2033, 0.5724], ["O", "1a", 0.5384, 0.6945, 0.4304], ["O", "1a", 0.6655, 0.889, 0.7487], ["O", "1a", 0.6713, 0.4029, 0.4005], ["O", "1a", 0.7271, 0.8747, 0.2809], ["O", "1a", 0.7341, 0.389, 0.9317], ["O", "1a", 0.8571, 0.5818, 0.2492], ["O", "1a", 0.8652, 0.0688, 0.1074], ["O", "1a", 0.8732, 0.7468, 0.0186], ["O", "1a", 0.8979, 0.2427, 0.3718], ["O", "1a", 0.9971, 0.2299, 0.9037]], "relaxed_in": "r²SCAN+U (U = 2.3 eV on Co, 1.7 eV on Mn and 2.5 eV on Fe)", "starting_structure": "a calculated one from the Materials Project"}, "ground_state": {"method": "r²SCAN+U", "program": "dft", "energy_above_hull_meV_per_atom": 60, "magnetic_order": "ferrimagnetic", "kind_of_order_is_decided_in_this_method": false}, "notes_on_the_results": {"notes": ["By Löwdin's projections, Co's d orbitals hold 6.81 electrons, and dxy + dx²−y² − (dxz + dyz)/2 − dz² is +0.63, with z along the axis of Vzz. These counts move charge from anions to cations, so they compare only between sites with like neighbours, and to about 0.03 electron. A positive imbalance makes Vzz more positive, but uneven p orbitals, which aren't counted, often outweigh it.", "Where the asymmetry is near 1, Vzz's sign and axis say little.", "The remaining notes are on the crystal's structure and ground state.", "The crystal's relaxation began in space group R3 with 36 atoms in the primitive cell, and didn't keep that symmetry.", "The electrons with a U may settle in several states, and this is the lowest that a search found in this cell."]}, "run_times": {"this_property": ["r²SCAN+U single point with electric field gradients (72 atoms, 64 k-points, spin-polarised): 18 min on 16 vCPUs (AMD EPYC).", "r²SCAN+U single point (72 atoms, 64 k-points, spin-polarised): 28 min on 16 vCPUs (AMD EPYC).", "Together these used 12 vCPU-hours."]}}